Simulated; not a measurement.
{"formula": "Cs2AcUS4", "space_group": "P2/m", "property": "orbital make-up of the electronic states", "method": {"name": "r²SCAN+rVV10, with Löwdin's projections of the states", "program": "our DFT code", "known_error": "In our tests on 61 crystals, our DFT code and VASP agreed within 0.05 eV on a centre and 1 point on a share nine times in ten, but another choice of orbitals often changes a share by 10 to 60% of itself, and typically moves a centre by 0.1 eV, or by 0.3 for an early metal's d and 0.7 for a metal's p."}, "notes": ["Our DFT code projects the states on free atoms' orbitals, made orthogonal by Löwdin's method, and our own script averages over energy, so counts and shares are approximate.", "A shell's centre is the mean energy of the middle 80% of its filled states, over all its element's atoms, and its marks are the means around their 10% and 90% points. Its count includes its share of the bonds, so a formally empty shell has one too.", "Energies are from the valence-band top, and states are counted down to −12 eV, or −17 for Cs 5p, Ac 6d, U 6d and S 3p. A shell may have gaps between its marks, so its centre is a mean and needn't be a level. Weight in a distant band can pull a mark far out, and the centre too.", "In reality the 5f states of U are much changed by spin–orbit coupling and by correlation, which are left out, so their figures are only a rough guide.", "The shares of the highest filled and the lowest empty state are means over any states that are degenerate with them. Those within 0.3 eV can differ, since a flatter band nearby can outweigh that state.", "The rest of the states lies in shells that aren't named, such as most elements' outer s, or in no orbital, as between the atoms. Most metals' empty p shells aren't projected on, so their neighbours' counts and shares take in part of that weight.", "The empty d shell of Cs isn't projected on, so the other atoms' shares take in part of that weight.", "The d shells of Ac and U are wide enough to take in part of the neighbours' states, so their weight in the filled states can be too high.", "The f shell of Ac is empty in the free atom, so its count is mixed in from other states, and its weight in the filled states depends much on the projection.", "These states are calculated without spin–orbit coupling, which would split Cs 5p.", "The remaining notes are on the crystal's structure and ground state.", "A partly filled 5f shell has several states in r²SCAN, and a calculation can end in one that is up to 0.1 eV per atom above the lowest, with another gap and another ranking of the magnetic orders.", "The ground state's moments on uranium are the spins alone, without the orbital moments that spin–orbit coupling brings. The real moments on uranium, and their order, may be quite different, or they may vanish.", "r²SCAN puts the filled 5f levels of uranium too high and the empty ones too low, so the real gap may be much wider than r²SCAN's.", "r²SCAN+rVV10 can choose the wrong magnetic order, or give one to a crystal that really has none."], "caution": "The crystal's structure or ground state is in some doubt; see the notes after the results.", "values": {"filled_shells": {"Cs 5p": {"electrons_per_atom": 5.9, "centre_eV": -10.17, "lower_mark_eV": -10.6, "upper_mark_eV": -9.8}, "Ac 6d": {"electrons_per_atom": 1.8, "centre_eV": null, "lower_mark_eV": null, "upper_mark_eV": -2.8}, "Ac 5f": {"electrons_per_atom": 0.4, "centre_eV": -3.37, "lower_mark_eV": -5.1, "upper_mark_eV": -2.6}, "U 6d": {"electrons_per_atom": 1.9, "centre_eV": null, "lower_mark_eV": null, "upper_mark_eV": -3.3}, "U 5f": {"electrons_per_atom": 3.2, "centre_eV": -0.37, "lower_mark_eV": -2.4, "upper_mark_eV": -0.1}, "S 3p": {"electrons_per_atom": 4.8, "centre_eV": -3.57, "lower_mark_eV": -4.5, "upper_mark_eV": -2.9}}, "shares_within_0.3_eV_of_the_valence_band_top_percent": {"U 5f": 91, "S 3p": 3, "Ac 6d": 2, "U 6d": 2, "Ac 5f": 1, "the rest": 2}, "shares_within_0.3_eV_of_the_conduction_band_bottom_percent": {"U 6d": 31, "Ac 6d": 27, "U 5f": 7, "S 3p": 7, "Ac 5f": 1, "the rest": 28}, "shares_of_the_highest_filled_state_percent": {"U 5f": 94, "S 3p": 5}, "shares_of_the_lowest_empty_state_percent": {"U 6d": 36, "Ac 6d": 27, "S 3p": 6, "the rest": 31}, "other_spins_edge_below_the_valence_band_top_eV": 2.67, "other_spins_edge_above_the_conduction_band_bottom_eV": 0.2, "top_and_bottom_have_opposite_spins": false}, "structure": {"cell": {"a": 7.493, "b": 4.321, "c": 8.427, "beta": 107.23}, "sites": [["Cs", "1a", 0, 0, 0], ["Cs", "1e", 0.5, 0.5, 0], ["Ac", "1f", 0, 0.5, 0.5], ["U", "1g", 0.5, 0, 0.5], ["S", "2m", 0.2439, 0, 0.6933], ["S", "2n", 0.2834, 0.5, 0.3128]], "relaxed_in": "r²SCAN+rVV10", "starting_structure": "a calculated one from the Alexandria database"}, "ground_state": {"method": "r²SCAN+rVV10", "program": "our DFT code", "energy_above_hull_meV_per_atom": 14, "magnetic_order": "ferromagnetic", "kind_of_order_is_decided_in_this_method": false}, "notes_on_the_results": {"notes": ["Part of Ac 6d lies far down, among the s bands, which pull its lower mark down to −13.4 eV, and can pull its centre too, which comes out at −5.31 eV, so neither is given as a value.", "Part of U 6d lies far down, among the s bands, which pull its lower mark down to −13.3 eV, and can pull its centre too, which comes out at −5.32 eV, so neither is given as a value.", "The highest energy at which Cs 5p holds most of the states is −9.77 eV, and the next band begins 4.60 eV above that.", "The remaining notes are on the crystal's structure and ground state.", "The magnetic order is undecided, since the lowest states are too close to rank with confidence."]}, "run_times": {"this_property": ["Our DFT code, r²SCAN+rVV10 single point with density of states (8 atoms, 200 k-points, 728-point k-mesh for the density of states, spin-polarised): 4.0 min on 16 vCPUs (Intel Xeon)."]}}